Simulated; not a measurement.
{"title": "Selective deposition: binding and first reactions of HfCp(OMe)₃ [(cyclopentadienyl)trimethoxohafnium] on bare C54-TiSi₂(001)", "notation": "A star marks what is bound to the surface. Cp is cyclopentadienyl and OMe is methoxo.", "series": [{"series": "Selective deposition: HfCp(OMe)₃ [(cyclopentadienyl)trimethoxohafnium] on each surface", "what_changes": "the surface"}, {"series": "Selective deposition: each precursor on bare C54-TiSi₂(001)", "what_changes": "the precursor"}], "method": {"slab": "The slab was cut from the bulk crystal, with 4 atomic layers. The lowest 2 are held at the bulk's places. For this record DFT relaxed all but the 48 held atoms of the slab's 96 (Ti₃₂Si₆₄), in a periodic cell of 12.55 by 12.62 Å at 98° (1.57 nm²) that is 27.5 Å high.", "dft": "Plane-wave PAW DFT, with a cutoff of 540 eV (around which the plane waves fade out), a 3×3 mesh of k-points centred on Γ, Gaussian smearing of 0.2 eV and a dipole correction. Each gas is one molecule in a box, at the same cutoff. Structures were converged on r²SCAN+rVV10's own forces, to 0.03 eV/Å unless a doubt says otherwise, by our optimiser, in which a learned potential only chooses the next point. Each energy is then a single point with a search for lower electronic states, magnetic ones included. The values in optB88-vdW, rev-vdW-DF2 and RPBE are such single points on r²SCAN+rVV10's structures, and not those methods' own minima or saddles. RPBE has no dispersion term, so can put a state that dispersion binds, as it does a large adsorbed molecule, far too high.", "search_for_poses": "Poses of the whole molecule were proposed by the learned potential PET-MAD-S 1.6.0 and another learned potential, from 240 starts and by brief heating. DFT relaxed 6 of the lowest. The bound state is the lowest that stayed whole, of those and of the reactions' own starts, and a lower one may exist.", "search_for_reactions": "The sorts of reaction were chosen by rule, from the molecule's groups and the face's sites. Each was searched with the potential PET-MAD (PET-MAD-S 1.6, learned from r²SCAN without spin), with D3(BJ) added, from many docked starts at a few sites of each kind and from the lowest poses, by climbing from half-made bonds and by driving them. DFT followed the likeliest paths of the likeliest sorts, going by their tops and by how firmly their products are held. A product is its own path's, and a lower one may lie at another site. A saddle has a negative curvature in DFT, and was followed down on both sides. No barrier was searched for between the gas, the bound state and a path's own start. A lower path, or another reaction altogether, may exist.", "warnings": "The optimiser's points go through the program's interface for dynamics, which can warn of a trajectory's energy whenever the search jumps to an unrelated structure. A real change of electronic state at a given structure shows against its single point, and is then listed as a doubt.", "states": "All of these are r²SCAN+rVV10's, unless a key names another method. An atom's number is its place in the cell, and a bonded neighbour is any atom within about 1.3 times the sum of the covalent radii, which at a saddle can be a mere contact. Energies count from the surface before the step, with any arriving gas far away. An imaginary wavenumber is from DFT's curvature along a direction that the optimiser's model gave, so its size is a lower limit. Where a molecule has no bound empty level, its LUMO is a state of its box. A d band's centre is taken from 10 eV below the Fermi level to 5 eV above. The dipole is the whole cell's, and is positive where its positive end is on top. Lists of vibrations hold the other atoms still, and so can give a smaller imaginary one. Positions are those of the molecule and the atoms that hold it, with the vacuum along +z."}, "known_errors": ["This method's transition states missed our check against measurements: r²SCAN+rVV10 put 18 of 19, mostly of small molecules on silicon and metals, lower against the gas than experiments do, and was off by 0.38 eV on average (76% of their mean size, or 3.7 decades in a rate at 250 °C), and rev-vdW-DF2 by 0.30 eV (59%). A second check judged r²SCAN+rVV10's mean errors by pass marks that we fixed beforehand. Its measurements are mostly of small molecules, and its desorptions mostly of weakly bound ones, near 200 K. The 55 free-energy barriers to desorption from metals were 22% off, mostly too high, which passes, but is no better than guessing one value for all (rev-vdW-DF2 was 30% off, mostly too low, and misses). Without Au and Ag r²SCAN+rVV10's error is 32%, which would miss. The 31 on bare oxides and graphite were 18% off, which passes (rev-vdW-DF2 was 29% off, and misses). The 20 prefactors of desorption were 1.5 decades off, mostly too high, which only just passes, but is no better than guessing one value for all. The 16 free-energy barriers to a first reaction on metals were 26% off, mostly too low, which misses (rev-vdW-DF2 was 26% off, mostly too low, and misses). The 14 free-energy barriers to a layer's decomposition on metals were 51% off, mostly too high, which misses, and is no better than guessing one value for all (rev-vdW-DF2 was 50% off, and misses). The worst was four times too high, in a perfect layer that left its fragments no free site, and 3 more layers gave no value. The 10 chances that a precursor reacts at a collision were 4.2 decades off, too high in 8, which misses, and is no better than guessing one value for all (rev-vdW-DF2 was 4.0 decades off, too high in 8, and misses). About half of those references are our estimates from the dose that saturates a face, whereas the calculation is for its best site. The 12 chances that H₂ or CH₄ reacts at a collision with a metal were 1.6 decades off, too high in 12, which passes (rev-vdW-DF2 was 1.0 decades off, too high in 10, and passes). The 43 full layers' densities were 27% off, which misses. On metals the outcome was right for 42 of 43 molecules that react on heating, and 18 of 27 that leave whole, which misses. Another 5 of its slowest cases hadn't ended. No rate was checked for a precursor of Mo, Ru or Hf, on a native oxide, or for any precursor on a layer.", "In r²SCAN+rVV10, 39 bound states moved by 0.02 eV on average (1% of the binding), and by 0.2 eV at most. The tops of 34 fastest reactions moved by 0.11 eV (11% of the barrier): four were lower by 0.1 to 0.5 eV, and three were higher, the worst by 0.8 and 1.2 eV. Once a slower reaction's top fell by 0.5 eV, which made it the fastest. Both searches share their potentials and their rules for sites, so they can miss the same path.", "Outside the rates, energies are electronic ones, extrapolated to no smearing, with no zero-point, thermal or entropy terms and no spin–orbit coupling. They hold for this slab and coverage, and the slab's size wasn't varied for this case.", "The face is one ideal slab, without steps, defects or impurities other than any that its description names, and it carries one such molecule in each cell.", "These are calculated steps on ideal slabs, and no forecast of whether or where a film grows, even where the methods agree. A rule that we built on such steps called 22 of 50 published cases of selective deposition rightly (44%), where always saying “no selectivity” gets 25.", "The TiSi₂(001) slab isn't in its lowest form. The values here count from the slab as it was prepared, unless they say otherwise. We didn't test whether a state has taken a lower form."], "binding": {"value": {"quantity": "adsorption energy, which is negative where it binds. With its sign turned it's the barrier to desorption, if none lies in the way of adsorption", "eV": {"r²SCAN+rVV10": -3.54, "optB88-vdW": -3.4, "rev-vdW-DF2": -3.27, "RPBE": -1.03}, "agreement": "The slab's 3 methods with dispersion agree on the sign, and span 0.27 eV, or 8% of r²SCAN+rVV10's value. RPBE, without dispersion, has the same sign as r²SCAN+rVV10."}, "relaxed_poses_above_the_lowest_in_r²SCAN+rVV10_eV": "0.00, 0.00, 0.11, 0.11, 0.55, 0.55. These are the relaxations' own energies, before any search for a lower magnetic state.", "held_by": "2 bonds between its O and the face's Ti and 2 bonds between its Hf and the face's Si", "shortest_distances_Å": {"its O to the face's Ti": 1.96, "its Hf to the face's Si": 2.79}, "its_most_stretched_bond": "Hf–O, by 14%", "states": {"the surface alone": {"bonded_neighbours_Å": {"Ti76": "8 Si at 2.51 to 2.85", "Ti78": "8 Si at 2.51 to 2.86"}, "bader_charges_e": {"Ti76": 1.23, "Ti78": 1.23}, "work_function_eV": 3.84, "d_band_centres_from_the_fermi_level_eV": {"Ti76": 0.67, "Ti78": 0.67}, "dipole_e_Å": 0.05}, "the free molecule": {"bonded_neighbours_Å": {"Hf97": "O119 1.92, O114 1.92, O109 1.93, C101 2.51, C100 2.52, C102 2.52, C99 2.52, C98 2.52", "O109": "C108 1.39, Hf97 1.93", "O114": "C113 1.39, Hf97 1.92"}, "bader_charges_e": {"Hf97": 2.53, "O109": -1.25, "O114": -1.26}, "homo_lumo_gap_eV": {"r²SCAN+rVV10": 5.6}}, "the bound molecule": {"bonded_neighbours_Å": {"Ti76": "O109 1.98, 8 Si at 2.61 to 2.94", "Ti78": "O114 1.96, 8 Si at 2.61 to 2.93", "Hf97": "O119 1.97, O109 2.18, O114 2.19, C100 2.52, C101 2.53, C99 2.55, C102 2.56, C98 2.58, Si82 2.79, Si96 2.90", "O109": "C108 1.42, Ti76 1.98, Hf97 2.18", "O114": "C113 1.42, Ti78 1.96, Hf97 2.19"}, "bader_charges_e": {"Ti76": 1.44, "Ti78": 1.43, "Hf97": 2.31, "O109": -1.26, "O114": -1.26, "sum over the atoms from the gas": -0.32}, "work_function_eV": 3.45, "dipole_e_Å": 0.37}}, "vibrations": {"method": "r²SCAN+rVV10, harmonic, with imaginary wavenumbers written as negative", "moving_atoms": "C8H14HfO3Si2", "zero_point_energy_less_the_reactants_eV": 0.05, "wavenumbers_per_cm": [3237, 3225, 3219, 3211, 3190, 3078, 3075, 3068, 3041, 3020, 2991, 2971, 2971, 2712, 1490, 1483, 1475, 1474, 1470, 1465, 1461, 1457, 1455, 1453, 1416, 1394, 1389, 1278, 1180, 1179, 1177, 1162, 1160, 1152, 1142, 1126, 1086, 1071, 1041, 1038, 1029, 1019, 905, 896, 861, 858, 813, 802, 768, 622, 619, 465, 435, 419, 334, 321, 311, 295, 274, 266, 255, 249, 242, 228, 226, 221, 216, 205, 197, 188, 169, 164, 152, 133, 128, 104, 99, 91, 83, 72, 62, 55, 34, -5]}, "positions_Å": "Ti76 5.87 8.62 12.56; Ti78 6.78 13.25 12.55; Hf97 6.24 10.96 14.89; C98 3.88 11.55 15.75; C99 4.25 10.32 16.35; C100 5.34 10.56 17.21; C101 5.65 11.94 17.15; C102 4.75 12.55 16.24; H103 3.06 11.70 15.07; H104 3.78 9.37 16.15; H105 5.86 9.83 17.81; H106 6.45 12.43 17.68; H107 4.74 13.59 15.94; C108 6.27 7.85 15.49; O109 5.91 8.83 14.53; H110 6.03 6.85 15.11; H111 5.71 8.01 16.42; H112 7.34 7.91 15.70; C113 7.75 13.72 15.43; O114 7.01 12.97 14.48; H115 7.08 14.37 16.00; H116 8.27 13.04 16.12; H117 8.49 14.34 14.92; C118 9.38 10.44 15.53; O119 8.01 10.55 15.67; H120 9.86 11.41 15.39; H121 9.64 9.80 14.64; H122 9.83 9.94 16.39"}, "reactions": [{"sort": "scission of one of its C–H bonds", "equation": "HfCp(OMe)₃ → C₈H₁₃HfO₃* + H*, by C–H scission", "reacting_bonds": {"where_the_path's_search_began": "at a C bonded to two C, one H and one Hf, over one Ti atom", "bonds_to_break": ["C98–H103"], "pairs_that_the_search_drew_together": ["H103–Ti78", "C98–Ti78"]}, "outcome": "One saddle was found on the path. DFT relaxed another start to a lower form of the product than the path's end, and that gives the reaction energy. No way to it was joined.", "doubts": ["Some of these results are doubtful; see the notes after them."], "values": [{"quantity": "barrier, from the bound molecule to the highest saddle", "eV": {"r²SCAN+rVV10": 0.97, "optB88-vdW": 0.95, "rev-vdW-DF2": 0.91, "RPBE": 1.02}, "agreement": "The slab's 3 methods with dispersion span 0.06 eV, or 6% of r²SCAN+rVV10's value."}, {"quantity": "energy of the highest saddle, from the reactants apart", "eV": {"r²SCAN+rVV10": -2.57, "optB88-vdW": -2.45, "rev-vdW-DF2": -2.36, "RPBE": -0.01}, "agreement": "The slab's 3 methods with dispersion agree on the sign, and span 0.21 eV, or 8% of r²SCAN+rVV10's value."}, {"quantity": "reaction energy with all the products on the surface, from the reactants apart", "eV": {"r²SCAN+rVV10": -3.28, "optB88-vdW": -3.16, "rev-vdW-DF2": -3.02, "RPBE": -0.69}, "agreement": "The slab's 3 methods with dispersion agree on the sign, and span 0.26 eV, or 8% of r²SCAN+rVV10's value. RPBE, without dispersion, has the same sign as r²SCAN+rVV10."}], "states": [{"state": "the path's start", "is": "a minimum", "energy_eV": -3.41, "lengths_Å": {"C98–H103": 1.08, "H103–Ti78": 2.76, "C98–Ti78": 3.7}, "bonded_neighbours_Å": {"Ti78": "8 Si at 2.51 to 2.78", "C98": "H103 1.08, C99 1.41, C102 1.41, Hf97 2.60", "H103": "C98 1.08"}, "bader_charges_e": {"Ti78": 1.23, "C98": -0.14, "H103": -0.01, "sum over the atoms from the gas": -0.35}, "work_function_eV": 3.45, "dipole_e_Å": 0.36, "other_bonds_since_the_reactants": "Ti73–O109, Ti75–O114, Si83–Hf97 and Si89–Hf97 formed, and Si81–Si93 parted"}, {"state": "the saddle", "is": "a saddle", "energy_eV": -2.57, "lengths_Å": {"C98–H103": 1.55, "H103–Ti78": 1.83, "C98–Ti78": 2.19}, "imaginary_wavenumber_per_cm": 1128, "bonded_neighbours_Å": {"Ti78": "H103 1.83, C98 2.19, 8 Si at 2.59 to 3.08", "C98": "C99 1.44, C102 1.44, Ti78 2.19, Hf97 2.55", "H103": "Ti78 1.83"}, "bader_charges_e": {"Ti78": 1.37, "C98": -0.45, "H103": -0.14, "sum over the atoms from the gas": -0.78}, "work_function_eV": 3.41, "dipole_e_Å": 0.41, "other_bonds_since_the_reactants": "Ti73–O109, Ti75–O114 and Si89–Hf97 formed"}, {"state": "the path's end", "is": "a minimum", "energy_eV": -3.18, "lengths_Å": {"C98–H103": 2.68, "H103–Ti78": 2.06, "C98–Ti78": 2.2}, "bonded_neighbours_Å": {"Ti78": "H103 2.06, C98 2.20, 8 Si at 2.62 to 2.99", "C98": "C99 1.43, C102 1.44, Ti78 2.20, Hf97 2.54", "H103": "Si82 1.59, Ti78 2.06"}, "bader_charges_e": {"Ti78": 1.46, "C98": -0.49, "H103": -0.7, "sum over the atoms from the gas": -1.47}, "work_function_eV": 3.54, "dipole_e_Å": 0.29, "other_bonds_since_the_reactants": "Ti73–O109, Ti75–O114, Si82–H103 and Si89–Hf97 formed"}, {"state": "the products together on the surface", "bonded_neighbours_Å": {"Ti78": "C98 2.17, 8 Si at 2.60 to 3.15", "C98": "C99 1.44, C102 1.44, Ti78 2.17, Hf97 2.54", "H103": "Si94 1.64, Ti74 1.99"}, "bader_charges_e": {"Ti78": 1.43, "C98": -0.52, "H103": -0.69}, "work_function_eV": 3.55, "dipole_e_Å": 0.29}], "vibrations_at_its_top": {"method": "r²SCAN+rVV10, harmonic, with imaginary wavenumbers written as negative", "moving_atoms": "C8H14HfO3Si", "zero_point_energy_less_the_reactants_eV": -0.11, "wavenumbers_per_cm": [3220, 3205, 3185, 3182, 3084, 3083, 3060, 3057, 3032, 3000, 2985, 2983, 2944, 1493, 1492, 1489, 1482, 1478, 1476, 1475, 1464, 1455, 1452, 1433, 1420, 1365, 1299, 1191, 1186, 1185, 1179, 1169, 1162, 1161, 1129, 1088, 1079, 1051, 1032, 1019, 1010, 897, 864, 860, 857, 826, 809, 794, 650, 605, 503, 466, 424, 383, 314, 310, 289, 287, 284, 277, 259, 251, 215, 205, 199, 189, 179, 161, 153, 145, 140, 126, 108, 106, 92, 82, 73, 52, 44, 41, -1126]}, "positions_Å": {"the saddle": "Ti73 12.86 2.35 12.58; Ti75 9.38 5.42 12.60; Ti78 8.59 0.83 12.52; Hf97 10.30 3.02 14.95; C98 8.72 1.04 14.70; C99 9.82 0.61 15.52; C100 9.84 1.34 16.73; C101 8.74 2.24 16.71; C102 8.06 2.05 15.49; H103 7.83 0.01 13.97; H104 10.54 -0.14 15.23; H105 10.57 1.25 17.52; H106 8.49 2.94 17.49; H107 7.18 2.60 15.17; C108 13.10 1.72 15.54; O109 12.26 2.26 14.51; H110 12.94 0.64 15.61; H111 12.85 2.19 16.49; H112 14.14 1.91 15.30; C113 8.69 5.67 15.56; O114 9.27 4.86 14.54; H115 7.65 5.37 15.73; H116 9.26 5.55 16.49; H117 8.70 6.72 15.26; C118 12.19 5.05 16.31; O119 11.21 4.04 16.35; H120 11.81 5.95 15.83; H121 13.08 4.71 15.75; H122 12.51 5.30 17.33", "the products together on the surface": "Ti73 12.90 2.37 12.58; Ti74 3.99 -0.76 12.41; Ti75 9.41 5.43 12.59; Ti78 8.64 0.81 12.61; Si94 5.54 1.33 12.46; Hf97 10.53 3.24 14.95; C98 8.96 1.26 14.71; C99 10.08 0.85 15.52; C100 10.11 1.57 16.74; C101 9.01 2.46 16.73; C102 8.32 2.27 15.51; H103 5.09 0.31 13.67; H104 10.81 0.11 15.23; H105 10.84 1.48 17.53; H106 8.75 3.16 17.52; H107 7.44 2.83 15.21; C108 13.31 1.89 15.56; O109 12.47 2.39 14.52; H110 13.13 0.82 15.69; H111 13.10 2.42 16.49; H112 14.36 2.04 15.28; C113 8.77 5.79 15.57; O114 9.34 5.00 14.52; H115 8.64 6.82 15.22; H116 7.80 5.39 15.85; H117 9.44 5.78 16.43; C118 12.49 5.30 16.28; O119 11.48 4.34 16.26; H120 12.15 6.24 15.83; H121 13.37 4.96 15.71; H122 12.80 5.50 17.31"}, "notes_on_the_results": {"doubts": ["By the path's start, Si81–Si93 parted too."]}}, {"sort": "scission of its Hf–OMe bond", "equation": "HfCp(OMe)₃ → Hf(C₅H₅)(OMe)₂* + OMe*", "reacting_bonds": {"where_the_path's_search_began": "with the molecule's Hf brought to a Si atom bonded to two Si and four Ti, and its O to a Si atom bonded to two Si and four Ti", "bonds_to_break": ["Hf97–O114"], "pairs_that_the_search_drew_together": ["Hf97–Si94", "O114–Si81"]}, "outcome": "Two saddles were found on the path.", "doubts": ["Some of these results are doubtful; see the notes after them."], "values": [{"quantity": "barrier, from the bound molecule to the highest saddle", "eV": {"r²SCAN+rVV10": 0.48, "optB88-vdW": 0.43, "rev-vdW-DF2": 0.43, "RPBE": 0.43}, "agreement": "The slab's 3 methods with dispersion span 0.05 eV, or 10% of r²SCAN+rVV10's value."}, {"quantity": "energy of the highest saddle, from the reactants apart", "eV": {"r²SCAN+rVV10": -3.06, "optB88-vdW": -2.97, "rev-vdW-DF2": -2.84, "RPBE": -0.6}, "agreement": "The slab's 3 methods with dispersion agree on the sign, and span 0.22 eV, or 7% of r²SCAN+rVV10's value. RPBE, without dispersion, has the same sign as r²SCAN+rVV10."}, {"quantity": "reaction energy with all the products on the surface, from the reactants apart", "eV": {"r²SCAN+rVV10": -3.44, "optB88-vdW": -3.37, "rev-vdW-DF2": -3.29, "RPBE": -1.16}, "agreement": "The slab's 3 methods with dispersion agree on the sign, and span 0.15 eV, or 4% of r²SCAN+rVV10's value. RPBE, without dispersion, has the same sign as r²SCAN+rVV10."}], "states": [{"state": "saddle 1", "is": "a saddle", "energy_eV": -3.06, "lengths_Å": {"Hf97–O114": 2.1, "Hf97–Si94": 2.75, "O114–Si81": 2.84}, "imaginary_wavenumber_per_cm": 63, "bonded_neighbours_Å": {"Si81": "Si58 2.36, Si90 2.68, Si94 2.72, Ti49 2.48, Ti74 2.61, Ti73 2.71, Ti77 2.80, Hf97 2.72", "Si94": "Si70 2.58, Si85 2.70, Si81 2.72, Ti50 2.67, Ti77 2.74, Ti78 2.77, Ti74 2.84, Hf97 2.75", "Hf97": "O114 2.10, O119 2.19, O109 2.21, C101 2.54, C102 2.54, C100 2.54, C99 2.55, C98 2.56, Si81 2.72, Si94 2.75", "O114": "C113 1.41, Hf97 2.10"}, "bader_charges_e": {"Si81": -0.71, "Si94": -0.8, "Hf97": 2.21, "O114": -1.24, "sum over the atoms from the gas": -0.46}, "work_function_eV": 3.37, "dipole_e_Å": 0.44, "other_bonds_since_the_reactants": "Ti74–O109, Ti77–O119, Si86–Si89 and Si87–Si92 formed, and Si81–Si93, Si83–Si95 and Si84–Si96 parted"}, {"state": "the path's end", "is": "a minimum", "energy_eV": -3.44, "lengths_Å": {"Hf97–O114": 4.37, "Hf97–Si94": 2.54, "O114–Si81": 3.49}, "bonded_neighbours_Å": {"Si81": "Si58 2.40, Si90 2.68, Si94 2.77, Ti49 2.55, Ti74 2.62, Ti77 2.77, Ti73 2.81, Hf97 2.80", "Si94": "Si70 2.53, Si85 2.65, Si81 2.77, Hf97 2.54, Ti50 2.58, Ti78 2.69, Ti77 2.73, Ti74 2.92", "Hf97": "O109 2.11, O119 2.12, C99 2.51, C98 2.52, C100 2.52, C102 2.52, C101 2.53, Si94 2.54, Si81 2.80", "O114": "C113 1.39, Ti73 1.81"}, "bader_charges_e": {"Si81": -0.73, "Si94": -0.77, "Hf97": 1.95, "O114": -1.19, "sum over the atoms from the gas": -0.66}, "work_function_eV": 3.18, "dipole_e_Å": 0.6, "other_bonds_since_the_reactants": "Ti73–O114, Ti74–O109, Ti77–O119, Si81–Hf97, Si85–Si91 and Si87–Si92 formed, and Si81–Si93 and Si84–Si96 parted"}], "notes_on_the_results": {"doubts": ["By the path's start, Si86–Si89 formed, and Si83–Si95 and Si84–Si96 parted too. The energies include that.", "By intermediate 1, Si81–Si93, Si82–Si94 and Si85–Si89 parted too. The energies include that."]}}, {"sort": "scission of its Hf–C₅H₅ bond", "equation": "HfCp(OMe)₃ → Hf(OMe)₃* + C₅H₅*", "reacting_bonds": {"where_the_path's_search_began": "with the molecule's Hf brought to a Si atom bonded to two Si and four Ti, and its C to a Ti atom bonded to eight Si and two Ti", "bonds_to_break": ["Hf97–C98", "Hf97–C99", "Hf97–C100", "Hf97–C101", "Hf97–C102"], "pairs_that_the_search_drew_together": ["Hf97–Si89", "C98–Ti78"]}, "outcome": "One saddle was found on the path.", "doubts": ["Some of these results are doubtful; see the notes after them."], "values": [{"quantity": "barrier, from the bound molecule to the highest saddle", "eV": {"r²SCAN+rVV10": 0.69, "optB88-vdW": 0.56, "rev-vdW-DF2": 0.57, "RPBE": 0.66}, "agreement": "The slab's 3 methods with dispersion span 0.13 eV, or 19% of r²SCAN+rVV10's value."}, {"quantity": "energy of the highest saddle, from the reactants apart", "eV": {"r²SCAN+rVV10": -2.85, "optB88-vdW": -2.84, "rev-vdW-DF2": -2.7, "RPBE": -0.36}, "agreement": "The slab's 3 methods with dispersion agree on the sign, and span 0.15 eV, or 5% of r²SCAN+rVV10's value. RPBE, without dispersion, has the same sign as r²SCAN+rVV10."}, {"quantity": "reaction energy with all the products on the surface, from the reactants apart", "eV": {"r²SCAN+rVV10": -3.21, "optB88-vdW": -3.19, "rev-vdW-DF2": -3.15, "RPBE": -0.72}, "agreement": "The slab's 3 methods with dispersion agree on the sign, and span 0.06 eV, or 2% of r²SCAN+rVV10's value. RPBE, without dispersion, has the same sign as r²SCAN+rVV10."}], "states": [{"state": "the saddle", "is": "a saddle", "energy_eV": -2.85, "lengths_Å": {"Hf97–C98": 4.66, "Hf97–C99": 4.65, "Hf97–C100": 3.55, "Hf97–C101": 2.66, "Hf97–C102": 3.57, "Hf97–Si89": 2.64, "C98–Ti78": 2.47}, "imaginary_wavenumber_per_cm": 99, "bonded_neighbours_Å": {"Ti78": "C99 2.45, C98 2.47, Si85 2.59, Si89 2.68, Si86 2.69, Si72 2.79, Si82 2.80, Si62 2.85, Si96 3.01", "Si89": "Si65 2.37, Si85 2.69, Si83 2.87, Ti54 2.49, Ti75 2.66, Ti78 2.68, Ti73 2.78, Hf97 2.64", "Hf97": "O119 1.93, O109 2.11, O114 2.11, Si83 2.62, Si89 2.64, C101 2.66", "C98": "H103 1.08, C102 1.40, C99 1.43, Ti78 2.47", "C99": "H104 1.08, C100 1.40, C98 1.43, Ti78 2.45", "C100": "H105 1.08, C99 1.40, C101 1.43", "C101": "H106 1.09, C102 1.42, C100 1.43, Hf97 2.66", "C102": "H107 1.08, C98 1.40, C101 1.42"}, "bader_charges_e": {"Ti78": 1.37, "Si89": -0.86, "Hf97": 2.13, "C98": -0.17, "C99": -0.18, "C100": -0.09, "C101": -0.22, "C102": -0.07, "sum over the atoms from the gas": -0.52}, "work_function_eV": 3.3, "dipole_e_Å": 0.5, "other_bonds_since_the_reactants": "Ti73–O109, Ti75–O114 and Si83–Hf97 formed, and Si82–Si94 parted"}, {"state": "the path's end", "is": "a minimum", "energy_eV": -3.21, "lengths_Å": {"Hf97–C98": 5.85, "Hf97–C99": 5.2, "Hf97–C100": 3.8, "Hf97–C101": 3.71, "Hf97–C102": 5.1, "Hf97–Si89": 2.79, "C98–Ti78": 2.44}, "bonded_neighbours_Å": {"Ti78": "C100 2.41, C101 2.43, C99 2.43, C102 2.44, C98 2.44, 8 Si at 2.72 to 2.94", "Si89": "Si65 2.41, Si85 2.65, Si83 2.92, Ti54 2.55, Ti75 2.64, Ti73 2.82, Ti78 2.94, Hf97 2.79", "Hf97": "O119 1.93, O114 2.08, O109 2.09, Si83 2.50, Si89 2.79", "C98": "H103 1.08, C99 1.41, C102 1.42, Ti78 2.44", "C99": "H104 1.08, C98 1.41, C100 1.42, Ti78 2.43", "C100": "H105 1.08, C99 1.42, C101 1.42, Ti78 2.41", "C101": "H106 1.08, C102 1.41, C100 1.42, Ti78 2.43", "C102": "H107 1.08, C101 1.41, C98 1.42, Ti78 2.44"}, "bader_charges_e": {"Ti78": 1.4, "Si89": -0.74, "Hf97": 2.02, "C98": -0.15, "C99": -0.14, "C100": -0.18, "C101": -0.17, "C102": -0.15, "sum over the atoms from the gas": -0.67}, "work_function_eV": 3.18, "dipole_e_Å": 0.61, "other_bonds_since_the_reactants": "Ti73–O109, Ti75–O114, Ti78–C99, Ti78–C100, Ti78–C101, Ti78–C102 and Si83–Hf97 formed, and Si82–Si94 parted"}], "notes_on_the_results": {"doubts": ["At the path's start Hf97–C98, Hf97–C99, Hf97–C100 and Hf97–C102 parted already. No saddle was located for that, and one may lie higher.", "By the path's end, Si82–Si94 parted too. The energies include that.", "At the saddle none of the step's own bonds is clearly forming or breaking: each is either well beyond a bond's length or little changed by the unstable mode, in which H106 moves most. So it's either a very loose saddle or that of another motion on the way, such as a group's turning. Values that rest on it are this path's, and a better path may lie lower."]}}], "rates": {"about": "Rates are by transition-state theory, from each named method's energies on r²SCAN+rVV10's structures, with a value for each temperature. The spread is the range of the methods' logarithms. rev-vdW-DF2 and optB88-vdW are close kin, so their agreement shows little. Gases are ideal, with their translation, rigid rotation, symmetry number and spin. Calculated vibrations are r²SCAN+rVV10's harmonic ones, of the whole molecule and of the surface's light atoms that it engages. A small imaginary one counts as real, and any under 50 cm⁻¹ is raised to that. Estimated vibrations come from a rule of ours, which turns a gas's rigid motions into soft vibrations and is fitted to calculated ones, so their prefactors are only typical ones. On 919 calculated states, most of them outside that fit, it misses the free energy's thermal part by 12% on average (about 13-fold in a rate at 280 °C), and by far more with bulky ligands, so it's shifted to match a like calculated state where there is one. Every site is taken to cover 0.2 nm², to match the calculated one, to ignore its neighbours and to trap each molecule that strikes it while it's empty. Desorption follows from that by detailed balance. “At once” marks a constant over kT/h, about 10¹³ s⁻¹, where this theory fails and no spread is given. A reaction's rate is how fast an unreacted site is converted for good, if that were its only reaction. A product can fall back until its by-product leaves, or until a further step uses it up, which is assumed to take a second. Only the time that a site spends unreacted is counted, so a rate can exceed that step's. An H atom that splits off an arriving molecule on a metal is assumed not to return. The rate includes the wait for a molecule, so it can't exceed the collisions, and methods that all reach that limit may still differ on the barrier. Tunnelling, other conformers and a weakly bound molecule's free gliding are left out, so the spread isn't the whole error. These are single steps on an ideal face, and not rates of growth.", "celsius": [150, 250, 350, 450], "gas_pressure_Pa": 10, "log10_collisions_with_a_site_per_second": [4.1, 4.1, 4.1, 4.0], "the_whole_molecule": {"vibrations": "calculated", "entropy_of_adsorption_J_per_mol_K_at_250_C_and_1_bar": -279, "desorption": {"log10_prefactor_per_second_at_250_C": 22.5, "arrhenius_activation_energy_eV_at_250_C": {"r²SCAN+rVV10": 3.46, "rev-vdW-DF2": 3.19, "optB88-vdW": 3.32}, "log10_rate_constant_per_second": {"r²SCAN+rVV10": [-18.8, -10.9, -5.5, -1.7], "rev-vdW-DF2": [-15.5, -8.3, -3.3, 0.2], "optB88-vdW": [-17.1, -9.5, -4.4, -0.7], "spread": [3.3, 2.6, 2.2, 1.9]}}, "log10_share_of_sites_taken_if_it_did_not_react": {"r²SCAN+rVV10": [0.0, 0.0, 0.0, 0.0], "rev-vdW-DF2": [0.0, 0.0, 0.0, 0.0], "optB88-vdW": [0.0, 0.0, 0.0, 0.0], "spread": [0.0, 0.0, 0.0, 0.0]}}, "reactions": [{"equation": "HfCp(OMe)₃ → C₈H₁₃HfO₃* + H*, by C–H scission", "note": "By r²SCAN+rVV10 at 150 °C its H could return within a second, so its rate holds only if that H is carried off.", "vibrations": "calculated", "over_its_transition_state_from_the_bound_molecule": {"log10_prefactor_per_second_at_250_C": 13.2, "arrhenius_activation_energy_eV_at_250_C": {"r²SCAN+rVV10": 0.84, "rev-vdW-DF2": 0.79, "optB88-vdW": 0.82}, "log10_rate_constant_per_second": {"r²SCAN+rVV10": [3.1, 5.1, 6.4, 7.3], "rev-vdW-DF2": [3.8, 5.6, 6.8, 7.7], "optB88-vdW": [3.4, 5.3, 6.5, 7.5], "spread": [0.7, 0.5, 0.4, 0.4]}}, "log10_reverse_rate_constant_per_second": {"r²SCAN+rVV10": [4.9, 6.5, 7.6, 8.4], "rev-vdW-DF2": [5.4, 6.9, 7.9, 8.7], "optB88-vdW": [4.9, 6.5, 7.6, 8.4], "spread": [0.5, 0.4, 0.3, 0.3]}, "log10_chance_that_a_colliding_molecule_reacts_before_it_leaves": {"r²SCAN+rVV10": [0.0, 0.0, 0.0, 0.0], "rev-vdW-DF2": [0.0, 0.0, 0.0, 0.0], "optB88-vdW": [0.0, 0.0, 0.0, 0.0], "spread": [0.0, 0.0, 0.0, 0.0]}, "log10_rate_per_site_per_second_if_it_were_the_only_reaction": {"r²SCAN+rVV10": [3.1, 4.1, 4.1, 4.0], "rev-vdW-DF2": [3.7, 4.1, 4.1, 4.0], "optB88-vdW": [3.3, 4.1, 4.1, 4.0], "spread": [0.6, 0.0, 0.0, 0.0]}}, {"equation": "HfCp(OMe)₃ → Hf(C₅H₅)(OMe)₂* + OMe*", "note": "By r²SCAN+rVV10 at 150 °C its product mostly falls back, so its rate rests on the assumed further step, and would be higher if that is quicker, as when its parts move apart on the metal or one of them desorbs.", "vibrations": "calculated", "over_its_transition_state_from_the_bound_molecule": {"log10_prefactor_per_second_at_250_C": 12.5, "log10_rate_constant_per_second": {"r²SCAN+rVV10": [6.5, 7.7, 8.4, 9.0], "rev-vdW-DF2": [7.1, 8.2, 8.8, 9.3], "optB88-vdW": [7.1, 8.1, 8.8, 9.3], "spread": [0.6, 0.5, 0.4, 0.3]}}, "log10_rate_per_site_per_second_if_it_were_the_only_reaction": {"r²SCAN+rVV10": [-0.5, -0.2, -0.1, 0.1], "rev-vdW-DF2": [0.9, 0.9, 0.8, 0.8], "optB88-vdW": [0.3, 0.4, 0.4, 0.5], "spread": [1.4, 1.1, 0.9, 0.7]}}, {"equation": "HfCp(OMe)₃ → Hf(OMe)₃* + C₅H₅*", "note": "By r²SCAN+rVV10 at 150 °C its product mostly falls back, so its rate rests on the assumed further step, and would be higher if that is quicker, as when its parts move apart on the metal or one of them desorbs.", "vibrations": "calculated and estimated", "over_its_transition_state_from_the_bound_molecule": {"log10_prefactor_per_second_at_250_C": 14.8, "log10_rate_constant_per_second": {"r²SCAN+rVV10": [6.7, 8.2, 9.3, 10.1], "rev-vdW-DF2": [8.1, 9.4, 10.3, 10.9], "optB88-vdW": [8.3, 9.5, 10.4, 11.0], "spread": [1.6, 1.3, 1.1, 0.9]}}, "log10_rate_per_site_per_second_if_it_were_the_only_reaction": {"r²SCAN+rVV10": [-3.3, -2.5, -2.0, -1.6], "rev-vdW-DF2": [-0.8, -0.5, -0.3, -0.1], "optB88-vdW": [-1.9, -1.4, -1.0, -0.8], "spread": [2.5, 2.0, 1.7, 1.5]}}]}, "notes_on_the_results": {"doubts": ["This four-layer slab takes a slight (2×1) distortion, which is calculated and not a measured one."]}, "run_times": ["placing of the adsorbate's starts, by geometry alone: 6 s on 4 vCPUs (Intel Xeon).", "relaxations with a learned potential, and not DFT, 2 runs (122 atoms): 2 to 34 s each on one shared H100.", "anneals by molecular dynamics, and relaxations with a learned potential, and not DFT, 6 runs (122 atoms): 13 to 69 s each on one shared H100.", "search for poses with the learned potential PET-MAD-S 1.6.0 and D3 (122 atoms): 1,446 s on 16 vCPUs (AMD EPYC).", "r²SCAN+rVV10 relaxation, with the learned potential PET-MAD choosing the steps, 12 runs (96 to 122 atoms): 240 to 1,645 s each on 16 vCPUs (AMD EPYC, Intel Xeon).", "r²SCAN+rVV10 single point, with a search for lower electronic states, 24 runs (96 to 122 atoms): 1,065 to 6,248 s each on 16 vCPUs (AMD EPYC, Intel Xeon).", "r²SCAN+rVV10 relaxation of a molecule in the DFT code, with the learned potential PET-MAD choosing the steps (26 atoms): 70 s on 16 vCPUs (AMD EPYC).", "r²SCAN+rVV10 single point of a molecule in the DFT code, with a search for lower electronic states (26 atoms): 55 s on 16 vCPUs (AMD EPYC).", "search for the step's paths with the learned potential PET-MAD and D3(BJ), 3 runs (122 atoms): 2,074 to 3,978 s each on 32 vCPUs (AMD EPYC, Intel Xeon).", "r²SCAN+rVV10 search for saddles and their ends in the DFT code, with the learned potential PET-MAD choosing the steps, 5 runs (122 atoms): 2,943 to 33,271 s each on 32 vCPUs (AMD EPYC, Intel Xeon).", "a run of the DFT code that needed more memory, 3 runs (122 atoms): 584 to 1,911 s each on 16 vCPUs (AMD EPYC, Intel Xeon).", "r²SCAN+rVV10 single point, with a search for lower electronic states, 3 runs (122 atoms): 559 to 1,907 s each on 32 vCPUs (AMD EPYC, Intel Xeon).", "rev-vdW-DF2 single point of a molecule in the DFT code, with a search for lower electronic states (26 atoms): 46 s on 16 vCPUs (AMD EPYC).", "optB88-vdW single point of a molecule in the DFT code, with a search for lower electronic states (26 atoms): 306 s on 16 vCPUs (Intel Xeon).", "RPBE single point of a molecule in the DFT code, with a search for lower electronic states (26 atoms): 16 s on 16 vCPUs (AMD EPYC).", "rev-vdW-DF2 single point, with a search for lower electronic states, 3 runs (96 to 122 atoms): 529 to 983 s each on 16 vCPUs (AMD EPYC, Intel Xeon).", "optB88-vdW single point, with a search for lower electronic states, 3 runs (96 to 122 atoms): 585 to 819 s each on 16 vCPUs (AMD EPYC, Intel Xeon).", "RPBE single point, with a search for lower electronic states, 3 runs (96 to 122 atoms): 598 to 1,218 s each on 16 vCPUs (AMD EPYC, Intel Xeon).", "rev-vdW-DF2 single points on 4 structures in the DFT code, with a search for lower electronic states, 2 runs (122 atoms): 1,819 to 6,775 s each on 16 vCPUs (AMD EPYC, Intel Xeon).", "optB88-vdW single points on 4 structures in the DFT code, with a search for lower electronic states, 2 runs (122 atoms): 2,176 to 2,557 s each on 16 vCPUs (AMD EPYC).", "RPBE single points on 4 structures in the DFT code, with a search for lower electronic states, 2 runs (122 atoms): 1,650 to 2,183 s each on 16 vCPUs (AMD EPYC).", "rev-vdW-DF2 single points on 3 structures in the DFT code, with a search for lower electronic states (122 atoms): 753 s on 32 vCPUs (AMD EPYC).", "optB88-vdW single points on 3 structures in the DFT code, with a search for lower electronic states (122 atoms): 2,287 s on 32 vCPUs (Intel Xeon).", "RPBE single points on 3 structures in the DFT code, with a search for lower electronic states (122 atoms): 678 s on 32 vCPUs (AMD EPYC).", "rev-vdW-DF2 single points on 3 structures in the DFT code, with a search for lower electronic states, 2 runs (122 atoms): 1,568 to 6,211 s each on 16 vCPUs (AMD EPYC, Intel Xeon).", "optB88-vdW single points on 3 structures in the DFT code, with a search for lower electronic states, 2 runs (122 atoms): 1,922 to 6,324 s each on 16 vCPUs (AMD EPYC, Intel Xeon).", "RPBE single points on 3 structures in the DFT code, with a search for lower electronic states, 2 runs (122 atoms): 1,488 to 4,504 s each on 16 vCPUs (AMD EPYC, Intel Xeon).", "r²SCAN+rVV10 force constants by finite differences in the DFT code, 50 runs (26 to 122 atoms): 529 to 7,300 s each on 16 vCPUs (AMD EPYC, Intel Xeon)."]}